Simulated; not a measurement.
{"formula": "HfSn(BO3)2", "space_group": "R-3", "property": "electric field gradients and quadrupole couplings", "method": {"name": "r²SCAN", "program": "dft", "known_error": "In our tests on 74 crystals, 83 quadrupole couplings of various elements lay typically 10% from the measured ones, and within 25% four times in five, though small ones can be far off."}, "notes": ["The gradients are for atoms at rest. Vzz is the tensor's principal value of largest size. A coupling is the size of eQVzz/h, for the isotope's tabulated quadrupole moment Q (Stone, IAEA, INDC(NDS)-0833, 2021).", "Spin–orbit coupling is left out, which can move the gradients at and beside Hf and Sn. In our tests it moved some heavy elements' by next to nothing, and Bi's in Bi₂Se₃ by over half.", "The remaining notes are on the crystal's structure and ground state.", "The gap in r²SCAN is typically 20 to 30% too narrow, by our tests."], "caution": "Some of these results are doubtful; see the notes after them.", "structure": {"cell": {"a": 5.029, "c": 16.495}, "sites": [["Hf", "3a", 0, 0, 0], ["Sn", "3b", 0, 0, 0.5], ["B", "6c", 0, 0, 0.2599], ["O", "18f", 0.0368, 0.4246, 0.4076]], "relaxed_in": "r²SCAN", "starting_structure": "a guess, made by putting other elements into a structure that a learned potential had relaxed, and scaling its cell"}, "values": {"sites": {"Hf": {"Vzz_1e21_V_per_m2": -3.65, "asymmetry": 0.0, "isotope": "177Hf", "quadrupole_coupling_size_MHz": 297, "highest_NQR_line_MHz": 63.7}, "Sn": {"Vzz_1e21_V_per_m2": -2.49, "asymmetry": 0.0}, "B": {"Vzz_1e21_V_per_m2": 2.71, "asymmetry": 0.0, "Vzz_axis": "along c", "isotope": "11B", "quadrupole_coupling_size_MHz": 2.66, "highest_NQR_line_MHz": 1.33}, "O": {"Vzz_1e21_V_per_m2": -5.45, "asymmetry": 0.88, "isotope": "17O", "quadrupole_coupling_size_MHz": 3.37, "highest_NQR_line_MHz": 0.909}}}, "ground_state": {"method": "r²SCAN", "program": "dft", "energy_above_hull_meV_per_atom": 68, "magnetic_order": "none"}, "notes_on_the_results": {"notes": ["By Löwdin's projections, B's p orbital along the axis of Vzz holds 0.51 electrons, and the two across it 0.64 each on average. These counts move charge from anions to cations, so they compare only between sites with like neighbours, and to about 0.03 electron. In our tests an imbalance of under 0.2 electron followed the gradient poorly.", "Where the asymmetry is near 1, Vzz's sign and axis say little."]}, "run_times": {"this_property": ["r²SCAN single point with electric field gradients (10 atoms, 400 k-points): 11 s on 4 vCPUs (AMD EPYC).", "r²SCAN single point (10 atoms, 400 k-points): 14 s on 4 vCPUs (AMD EPYC).", "Together these used 1.7 vCPU-minutes."]}}